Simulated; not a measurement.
{"property": "capture of carriers at a defect's level", "host": "bixbyite In₂O₃", "formula": "In2O3", "space_group": "Ia-3", "defect": "Mg on a site of In next to Mo on a site of In", "symbol": "Mg_In–Mo_In", "level": "(+2/+1)", "lies_on": "site 1 of In's 2 kinds (6 O at a mean 2.18 Å in the crystal) and site 2 of In's 2 kinds (6 O at a mean 2.19 Å in the crystal)", "series": ["Capture at the levels of Mg_In–Mo_In in bixbyite In₂O₃", "Capture at the (+2/+1) level of Mg_In in bixbyite In₂O₃, alone and with a neighbouring defect", "Capture at the (+2/+1) level of Mo_In in bixbyite In₂O₃, alone and with a neighbouring defect"], "method": "Every value is calculated by DFT, and not measured, in our plane-wave PAW DFT code. Each is under its method's name: the screened hybrid HSE06; DD-r²SCAN, which is r²SCAN with a share of 1/ε∞ = 0.232 of unscreened exact exchange; the middle-range hybrid HISS; or plain r²SCAN, whose gap is too narrow. The cell has 160 sites, on r²SCAN's lattice, with one mean-value k-point and smooth cutoffs centred on 510 eV (HSE06 and HISS) and 540 eV (DD-r²SCAN and r²SCAN). Each charge's start came from a search of many sites, shapes and spins in r²SCAN and HSE06, on an earlier build. HSE06 relaxed those starts. To find two states that a downhill path joins, one charge's structure is then given the other charge and relaxed. Each method relaxed both states at those spins, and followed each along the line through the minima, with closed shells kept unpolarised. Lower electronic states were searched for at both minima's structures, and not at the other points. The points take a looser SCF tolerance than the default, which moved a test's energy by under 0.2 meV. Where the carrier leaves its orbital on the defect, the difference of the two curves is extended as a straight line. Levels have Kumagai and Oba's correction (Phys. Rev. B 89, 195205), and count from that method's own band edges. The ions beyond the cell are added, as a second vibration that a point charge displaces, to the relaxation energies, Huang–Rhys factors, light, barriers and cross-sections. Cross-sections follow Alkauskas, Yan and Van de Walle (Phys. Rev. B 90, 075202), on each method's anharmonic curves. All take HSE06's electron–phonon coupling with the bands within 26 meV of the edge, uncorrected for the cell's charge, and a point charge's Sommerfeld factor at HSE06's harmonic mean mass. That analysis is by our own code. There is no spin–orbit coupling, dispersion term, vibrational entropy or narrowing of the gap by vibrations.", "lab_check": {"result": "This kind missed most of the marks that were set before it was compared with measurements. Only its levels passed. The figures are HSE06's, mostly for Si, Ge and GaN, and no gate oxide or silicon nitride was checked.", "levels": "Passed in HSE06 and DD-r²SCAN, and missed in the other two. 55 of 57 were found, and missed by 0.13 eV on average (10% of the gap), and by up to 0.67. DD-r²SCAN's missed by 0.13, HISS's by 0.18 and r²SCAN's by 0.28. Differences within a host missed by 0.14 eV, which is 90% of their mean size, though those over 0.2 eV had the right sign in 93% of pairs. The only three in oxides (Ga₂O₃ and ZnO) were all about 0.4 eV too shallow (34 to 71% of their depth). HSE06's gaps of GaN and AlN are 8% too narrow, and the other hybrids' 5 to 16% too wide. Oxides' gaps may be further off.", "relaxation_energies": "Missed. 20 were too large by 0.17 eV on average (53% of the measured mean), as an offset and not a factor, and the other hybrids' were larger still. In GaN about 0.07 eV of that comes from how the measured ones are defined. Changes within a host were good to 28%, and those over 0.1 eV had the right sign in 96% of pairs. Ten phonon energies were 37% too low, largely as they leave out the ions beyond the cell.", "light": "Missed. All 16 energies were too low, by 0.45 eV on average (17%; DD-r²SCAN's missed by 12% and HISS's by 11%) and by up to 1.3 in ZnO, though changes over 0.2 eV within a host all had the right sign. Ten widths in GaN were within 11% on average, but their order was unreliable.", "cross_sections": "Missed badly. 30 of 44 got a value. The 16 that release under three times their relaxation energy were off by a median factor of 10, and by up to 10⁵. The other 14 were off by a median factor of about 6,000, and by up to 10¹⁰ or more, nearly all too low, as were all 7 at attractive centres.", "barriers": "Missed. The cross-sections' own had a value for only 11, which missed by 0.02 eV on average, or as much as their size. Of the 16 classical barriers on the curves, 8 were under 0.1 eV, and the rest were 0.12 to 2.3 eV. So a high barrier or a small cross-section here doesn't show that the real capture is slow."}, "known_error": "A random sample, of 69 levels of 25 defects, was repeated in HSE06 in a cell about twice as large, at one k-point. In gaps over 2 eV the levels moved by 0.3% of the gap on average, the relaxation energies by 1.5% of their mean and the barriers by 5% of theirs. In narrower gaps those were 1.3%, 7% and 27%, the last mostly in a few cases. Cross-sections typically moved under twofold, but at worst by over 10⁵ (in Ge). By the later, fuller set of those repeats, about one in nine distances between the minima, and one in seven Huang–Rhys factors, moved by 10% or more. Searching 26 crossings in all coordinates changed their barriers by about 20% of their mean, and lowered 5 by over 0.1 eV. In a small cell, VASP's HSE06 repeated 172 sums of the two relaxation energies to 0.3% of their mean in the wider gaps, and to 0.5% in the narrower. In one more it ended in another electronic state, and was 55% higher. A barrier that rests on an extended curve is rough. Searching 61 defects again, with three times the random moves, found a lower state at 7 of their 183 stable charges (4%).", "definitions": "Q is the mass-weighted distance along the straight line from the higher charge's minimum (x = 0) to the lower's (x = 1). A charge's relaxation energy is its energy at the other's structure above its own minimum. Its phonon energy is from the cell's curvature along Q about that minimum, and its Huang–Rhys factor counts the phonons in its relaxation. A barrier on the curves is the least classical energy at which the two states meet, with the carrier at its band's edge. Tunnelling or a crossing off the line can make a real activation energy far lower, and a repulsive centre's field adds to it. Marcus's is (released − λ)²/4λ, for the mean relaxation energy λ, where the two are within twofold. A capture is inverted if it releases more than the final charge's relaxation energy. Light's energies are vertical ones, between the level and that band's edge. They're given where they lie in the gap and both charges keep the carrier on the defect, and don't show that it glows. A width is at half height, for a Gaussian. It takes one vibration along the line for all those in the cell, and so is narrower than they would give wherever soft and stiff ones both take part. A cross-section is for direct capture by many phonons alone, into one final structure, and is the coefficient over √(3kT/m), with the density-of-states mass. It leaves out capture through excited or hydrogen-like states, other vibrations, Auger capture and light, so a real one can be far larger. The carrier is taken to be in its band, though many oxides trap holes by themselves. A host's atom between the sites, with an empty site beside it, has sometimes just swung aside by about 1 Å, with its bonds whole. A small v is a vacancy.", "notes_with_values_in_HSE06_unless_they_name_another_method": ["In this host HSE06 traps a hole with no defect, about 0.12 eV from its band's edge. So a defect binds one only by as much as its level is deeper than that."], "band_gap_eV": {"HSE06": 2.6, "DD-r²SCAN": 3.52, "HISS": 3.55, "r²SCAN": 1.67}, "level_above_valence_band_eV": {"HSE06": 1.97, "DD-r²SCAN": 2.29, "HISS": 2.17, "r²SCAN": 1.44}, "distance_between_the_minima_u½Å": {"HSE06": 1.74, "DD-r²SCAN": 1.76, "HISS": 1.85, "r²SCAN": 1.58}, "longest_move_of_an_atom_Å": {"HSE06": 0.12, "DD-r²SCAN": 0.12, "HISS": 0.12, "r²SCAN": 0.11}, "part_of_each_relaxation_energy_from_ions_beyond_the_cell_eV": 0.22, "states": [{"charge": 2, "net_spin_μB": 0, "structure_in_HSE06": "One Mg lies on a 6-fold site of In, with 6 O at 2.04 to 2.54 Å. One Mo lies on a 6-fold site of In, with 6 O at 1.80 to 2.18 Å. Those two atoms are 3.48 Å apart.", "relaxation_energy_eV": {"HSE06": 0.88, "DD-r²SCAN": 0.93, "HISS": 1.0, "r²SCAN": 0.76}, "phonon_energy_meV": {"HSE06": 44, "DD-r²SCAN": 45, "HISS": 45, "r²SCAN": 44}, "Huang_Rhys_factor": {"HSE06": 18.0, "DD-r²SCAN": 19.0, "HISS": 20.0, "r²SCAN": 16.0}}, {"charge": 1, "net_spin_μB": 1, "structure_in_HSE06": "One Mg lies on a 6-fold site of In, with 6 O at 2.04 to 2.60 Å. One Mo lies on a 6-fold site of In, with 6 O at 1.81 to 2.20 Å. Those two atoms are 3.45 Å apart.", "relaxation_is_a_rough_one_from_an_extended_curve_in": "r²SCAN", "relaxation_energy_eV": {"HSE06": 0.9, "DD-r²SCAN": 0.95, "HISS": 1.03, "r²SCAN": 0.72}, "phonon_energy_meV": {"HSE06": 43, "DD-r²SCAN": 44, "HISS": 44, "r²SCAN": 43}, "Huang_Rhys_factor": {"HSE06": 19.0, "DD-r²SCAN": 20.0, "HISS": 22.0, "r²SCAN": 15.0}}], "electron_capture": {"reaction": "Mg_In–Mo_In(+2) + e⁻ → Mg_In–Mo_In(+1)", "centre": "attractive", "energy_released_eV": {"HSE06": 0.63, "DD-r²SCAN": 1.23, "HISS": 1.38, "r²SCAN": 0.23}, "barrier_on_the_curves_eV": {"HSE06": 0.02, "DD-r²SCAN": 0.02, "HISS": 0.03}, "Marcus's_barrier_eV": {"HSE06": 0.02, "DD-r²SCAN": 0.02, "HISS": 0.03, "r²SCAN": 0.09}, "emitted_light_eV": {"DD-r²SCAN": 0.28, "HISS": 0.35}, "absorbed_light_that_frees_the_carrier_eV": {"HSE06": 1.52, "DD-r²SCAN": 2.16, "HISS": 2.38, "r²SCAN": 0.99}, "direct_multiphonon_cross_section_at_300_K_cm²": {"HSE06": 1.6e-14, "DD-r²SCAN": 2.5e-14, "HISS": 2.1e-14, "r²SCAN": 8.6e-16}, "its_range_among_the_hybrids_in_decades": 0.2, "in_HSE06": {"coupling_eV_per_u½Å": 0.026, "coupling_taken_at": "Mg_In–Mo_In(+1)", "Sommerfeld_factor_at_300_K": 14.0, "coefficient_at_300_K_cm³_per_s": 4e-07, "cross_section_cm²": {"150 K": 3.2e-14, "450 K": 1.1e-14}, "its_activation_energy_near_300_K_eV": -0.03}}, "hole_capture": {"reaction": "Mg_In–Mo_In(+1) + h⁺ → Mg_In–Mo_In(+2)", "centre": "repulsive", "energy_released_eV": {"HSE06": 1.97, "DD-r²SCAN": 2.29, "HISS": 2.17, "r²SCAN": 1.44}, "Marcus's_barrier_eV": {"HSE06": 0.32, "DD-r²SCAN": 0.48, "HISS": 0.33, "r²SCAN": 0.17}, "emitted_light_eV": {"HSE06": 1.09, "DD-r²SCAN": 1.36, "HISS": 1.17, "r²SCAN": 0.68}, "its_width_at_0_K_eV": {"HSE06": 0.48, "DD-r²SCAN": 0.5, "HISS": 0.51, "r²SCAN": 0.45}, "absorbed_light_that_frees_the_carrier_eV": {"DD-r²SCAN": 3.24, "HISS": 3.2}, "doubts_on_the_cross_section": "A point charge overstates the repulsion of so heavy or weakly screened a carrier.", "direct_multiphonon_cross_section_at_300_K_cm²": {"HSE06": "under 1e-24", "DD-r²SCAN": "under 1e-24", "HISS": "under 1e-24", "r²SCAN": 3.5e-23}, "in_HSE06": {"coupling_eV_per_u½Å": 0.005, "coupling_taken_at": "Mg_In–Mo_In(+2)", "Sommerfeld_factor_at_300_K": 3.1e-06}}, "agreement_between_methods": {"the_level_lies": {"in the gap's upper half": "HSE06, DD-r²SCAN, HISS and r²SCAN"}, "the_lower_barrier_on_the_curves_is": {"the electron's": "HSE06, DD-r²SCAN, HISS and r²SCAN"}, "the_electron's_capture_is": {"not inverted": "HSE06 and r²SCAN", "inverted": "DD-r²SCAN and HISS"}, "the_hole's_capture_is": {"inverted": "HSE06, DD-r²SCAN, HISS and r²SCAN"}, "range_of_λ_among_the_hybrids_as_percent_of_its_mean": 13}, "atoms_in_HSE06": {"orbital_that_takes_the_carrier": "By Löwdin's projections at x = 0.5 and one k-point, which can make like atoms differ, it has 67% on Mo1 (mostly d), 7% on O2 (mostly p) and 6% on O3 (mostly p), and 1% on the half of the atoms that is furthest from the defect.", "bonds_and_near_distances_that_change_most_Å_from_+2_to_+1": ["O2–In1 2.422 → 2.285", "In2–O3 2.383 → 2.269", "In3–O3 2.468 → 2.361", "O3–Mo1 1.866 → 1.967", "O2–Mo1 1.843 → 1.942", "O6–Mg1 2.272 → 2.175"], "columns": "atom | place at x = 0, in Å from the defect's middle | move to x = 1, in Å | moments at x = 0 and 1, in μB | Bader charges likewise", "nearest_atoms": ["Mg1 | -1.17 -0.03 1.28 | 0.00 -0.02 -0.02 | 0.00 0.00 | 1.76 1.76", "Mo1 | 1.17 0.03 -1.28 | -0.02 0.02 0.01 | 0.00 0.81 | 2.92 2.65", "O1 | 0.62 1.19 -0.02 | 0.05 0.07 0.00 | 0.00 -0.01 | -1.12 -1.16", "O2 | 2.55 -0.78 -0.37 | 0.01 -0.08 0.08 | 0.00 0.04 | -1.17 -1.25", "O3 | 2.51 0.85 -2.29 | 0.03 0.07 -0.07 | 0.00 0.04 | -1.18 -1.26", "O4 | 0.54 -1.07 -2.67 | 0.02 -0.05 -0.03 | 0.00 0.00 | -1.19 -1.25", "O5 | -2.48 -1.30 2.19 | -0.01 0.00 0.01 | 0.00 0.00 | -1.38 -1.38", "O6 | 0.00 -1.29 -0.20 | -0.07 0.02 0.04 | 0.00 0.02 | -1.32 -1.34", "O7 | -2.32 0.99 -0.17 | 0.00 0.01 0.00 | 0.00 0.00 | -1.37 -1.37", "O8 | 0.25 -0.90 2.59 | 0.00 0.00 0.01 | 0.00 0.00 | -1.36 -1.37", "O9 | -2.00 1.44 2.56 | 0.00 0.00 0.00 | 0.00 0.00 | -1.37 -1.37", "O10 | -0.04 1.42 -2.45 | -0.05 0.00 -0.02 | 0.00 0.02 | -1.29 -1.30", "In1 | 1.41 -2.15 1.28 | 0.00 0.02 -0.04 | 0.00 0.02 | 1.97 1.97", "In2 | 1.44 2.26 -3.88 | 0.01 -0.02 0.02 | 0.00 0.01 | 1.98 1.97", "In3 | 4.07 2.65 -1.62 | -0.04 -0.04 -0.02 | 0.00 0.00 | 1.97 1.97"]}, "curves_in_HSE06": {"columns": "x | Q in u½Å | the cell's energy in eV above its own minimum, of Mg_In–Mo_In(+2) | of Mg_In–Mo_In(+1). Brackets mark a point that the curve leaves out, as one charge's electrons are changing their state there or before it, and a dash one that wasn't obtained.", "points": ["-1.82 | -3.17 | 2.619 | –", "-1.36 | -2.37 | 1.415 | –", "-0.91 | -1.59 | 0.612 | –", "-0.46 | -0.79 | 0.147 | (1.015)", "0.00 | 0.00 | 0.000 | 0.682", "0.25 | 0.44 | 0.043 | 0.382", "0.50 | 0.87 | 0.170 | 0.169", "0.75 | 1.31 | 0.376 | 0.042", "1.00 | 1.74 | 0.660 | 0.000", "1.46 | 2.53 | 1.370 | 0.139", "1.94 | 3.38 | 2.400 | 0.601", "2.44 | 4.25 | 3.712 | 1.404", "2.96 | 5.14 | 5.326 | 2.607"]}, "host_crystal": {"primitive_cell_Å": ["5.0785 5.0785 5.0785", "5.0785 -5.0785 -5.0785", "-5.0785 5.0785 -5.0785"], "supercell_matrix": [[-1, 1, 0], [-1, -1, -2], [-1, -2, -1]], "nearest_image_Å": 14.4, "means_over_directions_in_r²SCAN": {"optical_permittivity": 4.31, "static_permittivity": 10.5, "mean_longitudinal_optical_phonon_meV": 70}, "masses_of_one_band_and_valley_in_HSE06": {"electron": {"density_of_states": 0.22, "harmonic_mean": 0.22}, "hole": {"density_of_states": 5.0, "harmonic_mean": 4.4}}}, "run_times": ["HSE06 relaxation and search for lower electronic states in our DFT code, 3 runs (160 atoms): 33 to 48 s each on one H100.", "HSE06 in our DFT code: both charges' relaxations, the points of both curves, and the searches for lower electronic states (160 atoms): 232 s on one H100.", "HSE06 relaxation of the perfect supercell, and band edges in the primitive cell, in our DFT code (160 atoms): 18 s on one H200.", "HSE06 electron–phonon couplings with the band edges in our DFT code (160 atoms): 229 s on one H100.", "DD-r²SCAN in our DFT code: both charges' relaxations, the points of both curves, and the searches for lower electronic states (160 atoms): 330 s on one H100.", "DD-r²SCAN relaxation of the perfect supercell, and band edges in the primitive cell, in our DFT code (160 atoms): 17 s on one H100.", "HISS in our DFT code: both charges' relaxations, the points of both curves, and the searches for lower electronic states (160 atoms): 314 s on one H100.", "HISS relaxation of the perfect supercell, and band edges in the primitive cell, in our DFT code (160 atoms): 38 s on one H200.", "r²SCAN in our DFT code: both charges' relaxations, the points of both curves, and the searches for lower electronic states (160 atoms): 1,202 s on 32 vCPUs (AMD EPYC 9755).", "r²SCAN relaxation of the perfect supercell, and band edges in the primitive cell, in our DFT code (160 atoms): 28 s on 32 vCPUs (AMD EPYC)."]}